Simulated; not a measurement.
{"formula": "Mg3Hg2Se5", "space_group": "I-4m2", "property": "relaxed structure and formation energy", "method": {"name": "r²SCAN+rVV10", "program": "dft", "known_error": "On compounds with a large volume per atom in our tests, it missed measured formation enthalpies by 0.06 eV per atom and volumes by 1.7% on average. Its competing phases and elements may have used any of our builds. Put on one zero, their energies agreed within 0.13 meV per atom in nine of ten, but about one magnetic run in fifty ended in another state."}, "notes": ["A learned potential took the relaxation's first steps, and DFT finished it. No distortion of lower symmetry was looked for, except any that an order of spins or orbitals brings, so the crystal may be unstable against one.", "The values with spin–orbit coupling rest on a further run, with no atom moved. All the others leave it out.", "The hull is built from a list of measured and predicted phases of these elements, in the same method. Most of those were relaxed by a learned potential and then loosely by DFT, which in a few left the potential's cell as it was.", "A label such as Mg1 counts that element's sites, in the structure's order.", "The formation energy is relative to hcp Mg, solid Hg and trigonal Se.", "Our list of phases has no other structure of this formula, so none was compared.", "Without spin–orbit coupling, a narrow gap in r²SCAN+rVV10 of a compound of Sb, Te, Hg or Tl can be too wide as well as too narrow."], "structure": {"cell": {"a": 4.264, "c": 29.909}, "sites": [["Mg", "2a", 0, 0, 0], ["Mg", "4e", 0, 0, 0.4035], ["Hg", "4e", 0, 0, 0.1972], ["Se", "2c", 0, 0.5, 0.25], ["Se", "4f", 0, 0.5, 0.0483], ["Se", "4f", 0, 0.5, 0.6441]], "relaxed_in": "r²SCAN+rVV10", "before_relaxation": {"source": "a calculated one, made by putting other elements into a structure from the Materials Project or the Crystallography Open Database and relaxing it with the learned potential PET-OMat", "space_group": "I-4m2", "cell": {"a": 4.322, "c": 30.466}, "sites": [["Mg", "2a", 0, 0, 0], ["Mg", "4e", 0, 0, 0.404], ["Hg", "4e", 0, 0, 0.1968], ["Se", "2c", 0, 0.5, 0.25], ["Se", "4f", 0, 0.5, 0.048], ["Se", "4f", 0, 0.5, 0.6434]]}}, "values": {"formation_energy_eV_per_atom": -0.953, "energy_above_hull_meV_per_atom": 32, "cohesive_energy_eV_per_atom": 3.0, "band_gap_eV": 0.98, "gap_is_direct": true, "least_direct_gap_eV": 0.98, "density_g_per_cm3": 5.31, "volume_Å3_per_atom": 27.19, "magnetic_order": "none", "formation_energy_with_spin_orbit_eV_per_atom": -0.958, "band_gap_with_spin_orbit_eV": 0.9, "least_direct_gap_with_spin_orbit_eV": 0.9, "dimensions_of_bonding": 3, "is_polar": false, "nearest_neighbours_Å": {"Mg–Se": 2.56, "Hg–Se": 2.65}, "neighbours": {"Mg1": "4 Se at 2.58 Å [MgSe₄ tetrahedron]", "Mg2": "4 Se (2 at 2.56 and 2 at 2.57 Å) [MgSe₄ tetrahedron]", "Hg": "4 Se (2 at 2.65 and 2 at 2.66 Å) [HgSe₄ tetrahedron]", "Se1": "4 Hg at 2.65 Å", "Se2": "4 Mg (2 at 2.57 and 2 at 2.58 Å)", "Se3": "2 Mg at 2.56 Å and 2 Hg at 2.66 Å"}, "lowest_mixture_of_other_formulas": [{"formula": "MgSe", "space_group": "Fm-3m", "share_of_atoms": 0.6, "formation_energy_eV_per_atom": -1.473, "structure_is_from": "the Materials Project"}, {"formula": "HgSe", "space_group": "P3_221", "share_of_atoms": 0.4, "formation_energy_eV_per_atom": -0.254, "structure_is_from": "the Materials Project"}], "energy_above_that_mixture_meV_per_atom": 32}, "notes_on_the_results": {"notes": ["Through its 4 Se, Mg1 shares corners with 12 Mg (Mg–Se–Mg 108 to 112°). Through its 4 Se, Mg2 shares corners with 8 Mg (Mg–Se–Mg 108 to 113°) and 4 Hg. Through its 4 Se, Hg shares corners with 4 Mg and 8 Hg (Hg–Se–Hg 107 to 111°).", "The HgSe in the mixture lies 24 meV per atom below its usual form, which is in space group F-43m (COD 9000047).", "No moments survive from a start with parallel spins.", "The band gap is direct, at Γ."]}, "run_times": {"relaxation_and_ground_state": ["r²SCAN+rVV10 single point, 4 runs (10 atoms): from 11 s (49 k-points) to 19 s (200 k-points) on 4 vCPUs (AMD EPYC), summing to 61 s.", "r²SCAN+rVV10 relaxation (10 atoms, 81 k-points, 5 steps): 26 s on 4 vCPUs (Intel Xeon 6975P-C).", "r²SCAN+rVV10 single point with band energies (10 atoms, 100 k-points, bands at 62 k-points): 15 s on 16 vCPUs (Intel Xeon).", "r²SCAN+rVV10 single point with band energies, 3 runs (10 atoms, 100 k-points): from 11 s (bands at 5 k-points) to 20 s (bands at 7 k-points) on 4 vCPUs (AMD EPYC), summing to 42 s.", "r²SCAN+rVV10+SOC single point with band energies (10 atoms, 49 k-points, bands at 8 k-points): 14 s on 16 vCPUs (AMD EPYC).", "Together these used 16 vCPU-minutes."]}}